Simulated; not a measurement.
{"material": "monolayer ZrS₂ on Pt(110)", "family": "contacts to monolayer semiconductors", "design": {"channel": "ZrS2", "contact": "Pt", "face": "(110)"}, "system": "monolayer ZrS₂ on Pt(110)", "channel": "ZrS₂", "contact": "Pt", "contact_structure": "fcc", "contact_face": "(110)", "method": "One unstrained sheet on a slab of the contact, relaxed in r²SCAN+rVV10 by our DFT code, with 0.1 eV of Gaussian smearing, from a structure that the learned potential PET-MAD had chosen and relaxed. The Fermi level and the electrostatic potential are from r²SCAN+rVV10 single points in our DFT code. The work of separation is from r²SCAN+rVV10 single points on the whole and its two parts, in our DFT code. The free sheet's HSE06 band edges, from our DFT code, with corrections for spin–orbit coupling and the k-mesh from r²SCAN+rVV10 in VASP 6.6.1 (our patched build), are placed by the electrostatic potential at the sheet's innermost atoms. The values are the cells' weighted mean. The sheet can shift the work function even of this contact's underside, so that is taken from a single point on each bare slab, with the contact's atoms left in place, in r²SCAN+rVV10 in our DFT code. The change in the vacuum level is counted from that bare underside too, so it includes any change that the sheet makes by moving the contact's top atoms.", "check_against_measurements": {"summary": "Against published spectra of 18 monolayers on clean conductors (such as those of Bruix et al.), hole barriers were 0.20 eV off (root mean square, and 0.64 at worst), and the change from one channel to another 0.13 eV off, while three monolayer transistors' electron barriers (Xing et al. and Liu et al.) were 0.16 to 0.63 eV under the calculated ones. The change from one contact to another is much less sure: in those spectra it was 0.23 eV off, no better than predicting no change (0.20), and in devices, mostly of thicker flakes that were calculated as one sheet, it was 0.34 eV off against 0.42, a gain that rests on one laboratory's series, with only 5 of 14 large calculated changes measured at half their size or more. One more measured contact gave no result, as its relaxation didn't settle. A later comparison, with one spectrum each of MoSSe, WSSe, PtTe₂, phosphorene, arsenene and PbI₂ (such as that of Sakano et al.), was worse: their hole barriers were 0.38 eV off (0.73 for phosphorene), and a change of channel 0.41 eV, against 0.73 for predicting none. Beyond those, only the dichalcogenides of Mo and W, PtSe₂, InSe and GaSe were compared. The other properties, the metallic compounds and most of the other contacts weren't.", "properties": {"electron barrier": {"bar": "missed, with an error of 0.23 eV in a change of contact in spectra, against 0.20 for predicting no change, though it met the bar in devices and, over all the spectra, for a change of channel", "least_change_taken_as_resolved": "0.45 eV"}, "hole barrier": {"bar": "missed, with an error of 0.23 eV in a change of contact in spectra, against 0.20 for predicting no change, though it met the bar in devices and, over all the spectra, for a change of channel", "least_change_taken_as_resolved": "0.45 eV"}}, "failed": {"a barrier's change between two contacts, against spectra": "an error in a change of 0.23 eV, against a bar of 0.40 and 0.20 for predicting no change, though it beat that against devices"}}, "limits": "This is an ideal, clean and static contact to an undoped sheet, unlike a metal that is evaporated straight onto one. The free sheet's edges are moved rigidly, which leaves out the contact's screening of the gap and the mixing of their states. Barriers read from transistors can be far lower. Only pure Fe, Co and Ni have spin, and no charge density wave is looked for, though a contact's free top layer can relax into one. A thin slab's work function and the change in its vacuum level swing with its thickness, and the sheet can settle differently on each slab. Here the two slabs' changes are 0.18 eV apart (3.4% of the work function).", "caution": "Some of these results are doubtful; see the notes after them.", "definitions": "The electron barrier is the sheet's conduction edge less the Fermi level, and the hole barrier the Fermi level less its valence edge. The spacing is between the two facing planes of atoms. The work of separation parts the two without letting either relax.", "free_sheet": {"structure": "1T", "lattice_A": [3.678, 3.678], "ionisation_energy_eV": 7.059, "electron_affinity_eV": 5.073}, "values": {"electron_barrier_eV": 0.703, "hole_barrier_eV": 1.283, "work_function_of_slab_underside_eV": 5.395, "vacuum_level_change_on_adding_sheet_eV": -0.005, "rigid_work_of_separation_J_per_m2": 1.922, "spacing_between_outer_planes_A": 1.98}, "cells": [{"contact_thickness": "6 planes", "contact_strains": [0.0142, -0.0152], "area_A2": 152.31, "weight": 0.5, "values": {"electron_barrier_eV": 0.7, "hole_barrier_eV": 1.286, "work_function_of_slab_underside_eV": 5.466, "vacuum_level_change_on_adding_sheet_eV": -0.096, "rigid_work_of_separation_J_per_m2": 2.007, "spacing_between_outer_planes_A": 1.967}, "largest_force_eV_per_A": 0.013, "structure_from_learned_potential": {"cell_A": [[-1.839, 9.556, 0.0], [-14.712, -6.371, 0.0], [0.0, 0.0, 26.14]], "symbols": ["Zr", "S", "S", "Zr", "S", "S", "Zr", "S", "S", "Zr", "S", "S", "Zr", "S", "S", "Zr", "S", "S", "Zr", "S", "S", "Zr", "S", "S", "Zr", "S", "S", "Zr", "S", "S", "Zr", "S", "S", "Zr", "S", "S", "Zr", "S", "S", "Pt", "Pt", "Pt", "Pt", "Pt", "Pt", "Pt", "Pt", "Pt", "Pt", "Pt", "Pt", "Pt", "Pt", "Pt", "Pt", "Pt", "Pt", "Pt", "Pt", "Pt", "Pt", "Pt", "Pt", "Pt", "Pt", "Pt", "Pt", "Pt", "Pt", "Pt", "Pt", "Pt", "Pt", "Pt", "Pt", "Pt", "Pt", "Pt", "Pt", "Pt", "Pt", "Pt", "Pt", "Pt", "Pt", "Pt", "Pt", "Pt", "Pt", "Pt", "Pt", "Pt", "Pt", "Pt", "Pt", "Pt", "Pt", "Pt", "Pt", "Pt", "Pt", "Pt", "Pt", "Pt", "Pt", "Pt", "Pt", "Pt", "Pt", "Pt", "Pt", "Pt", "Pt", "Pt", "Pt", "Pt", "Pt", "Pt", "Pt", "Pt", "Pt", "Pt", "Pt"], "positions_A": [[-27.55, -0.94, 17.199], [-27.341, 1.171, 18.76], [-25.944, 0.238, 15.648], [-29.354, 2.301, 17.728], [-29.244, 4.503, 19.03], [-27.819, 3.348, 15.985], [-23.851, -0.908, 16.606], [-23.746, 1.15, 18.192], [-21.546, -0.067, 15.767], [-25.734, 2.332, 17.111], [-25.447, 4.47, 18.422], [-24.012, 3.333, 15.483], [-27.526, 5.462, 17.439], [-27.337, 7.74, 18.463], [-25.892, 6.306, 15.569], [-22.036, 2.257, 16.668], [-21.986, 4.34, 18.163], [-19.726, 3.104, 15.767], [-23.617, 5.588, 16.645], [-23.964, 7.506, 18.311], [-21.589, 6.884, 15.785], [-18.217, 2.225, 17.648], [-18.432, 4.459, 18.815], [-16.432, 3.344, 16.123], [-20.004, 5.336, 16.902], [-20.112, 7.338, 18.838], [-18.039, 6.698, 15.955], [-21.856, 8.682, 17.675], [-22.167, 10.892, 18.72], [-19.966, 9.69, 16.127], [-14.608, 2.267, 17.535], [-14.511, 4.444, 18.907], [-12.91, 3.199, 15.884], [-16.445, 5.466, 17.611], [-16.432, 7.534, 19.14], [-14.777, 6.65, 16.085], [-18.25, 8.636, 17.707], [-18.245, 10.786, 19.1], [-16.45, 9.665, 16.181], [0.028, 0.005, 13.838], [-0.988, 4.655, 13.928], [-2.549, 1.148, 13.944], [-3.42, 5.994, 13.849], [-5.082, 2.237, 14.053], [-6.531, -1.341, 13.968], [-5.965, 7.053, 13.811], [-7.529, 3.366, 13.986], [-9.062, -0.266, 13.877], [-10.6, -3.877, 13.951], [-9.93, 4.632, 13.938], [-11.536, 0.805, 13.814], [-13.122, -2.758, 13.82], [-13.95, 2.092, 14.027], [-12.62, -5.125, 12.561], [-13.632, -0.359, 12.578], [-0.481, 2.358, 12.541], [-1.323, 7.174, 12.608], [-2.993, 3.5, 12.554], [-4.55, -0.06, 12.544], [-3.875, 8.312, 12.522], [-5.486, 4.627, 12.553], [-7.017, 1.055, 12.486], [-8.57, -2.647, 12.507], [-7.949, 5.813, 12.512], [-9.526, 2.155, 12.485], [-11.077, -1.504, 12.505], [-12.001, 3.288, 12.536], [-10.64, -3.868, 11.15], [-11.56, 0.91, 11.15], [-13.136, -2.73, 11.15], [-14.056, 2.048, 11.15], [-15.632, -1.593, 11.15], [-2.496, 1.138, 11.15], [0.0, 0.0, 11.15], [-3.415, 5.916, 11.15], [-4.992, 2.275, 11.15], [-6.568, -1.365, 11.15], [-5.911, 7.053, 11.15], [-7.488, 3.413, 11.15], [-9.064, -0.228, 11.15], [-9.984, 4.55, 11.15], [-8.604, -2.616, 9.694], [-9.524, 2.162, 9.694], [-11.1, -1.479, 9.694], [-12.02, 3.299, 9.694], [-13.596, -0.341, 9.694], [-15.172, -3.982, 9.694], [-12.676, -5.119, 9.694], [-16.092, 0.796, 9.694], [-2.956, 3.527, 9.694], [-4.532, -0.114, 9.694], [-3.875, 8.305, 9.694], [-5.452, 4.664, 9.694], [-7.028, 1.024, 9.694], [-7.947, 5.802, 9.694], [-6.568, -1.365, 8.194], [-7.488, 3.413, 8.194], [-9.064, -0.228, 8.194], [-9.984, 4.55, 8.194], [-11.56, 0.91, 8.194], [-13.136, -2.73, 8.194], [-10.64, -3.868, 8.194], [-14.056, 2.048, 8.194], [-0.92, 4.778, 8.194], [-2.496, 1.138, 8.194], [0.0, 0.0, 8.194], [-3.415, 5.916, 8.194], [-4.992, 2.275, 8.194], [-5.911, 7.053, 8.194], [-4.532, -0.114, 7.0], [-5.452, 4.664, 7.0], [-7.028, 1.024, 7.0], [-7.947, 5.802, 7.0], [-9.524, 2.162, 7.0], [-11.1, -1.479, 7.0], [-8.604, -2.616, 7.0], [-12.02, 3.299, 7.0], [-13.596, -0.341, 7.0], [-15.172, -3.982, 7.0], [-12.676, -5.119, 7.0], [-16.092, 0.796, 7.0], [-2.956, 3.527, 7.0], [-3.875, 8.305, 7.0]]}, "structure_after_dft": {"cell_A": [[-1.839, 9.556, 0.0], [-14.712, -6.371, 0.0], [0.0, 0.0, 26.14]], "symbols": ["Zr", "S", "S", "Zr", "S", "S", "Zr", "S", "S", "Zr", "S", "S", "Zr", "S", "S", "Zr", "S", "S", "Zr", "S", "S", "Zr", "S", "S", "Zr", "S", "S", "Zr", "S", "S", "Zr", "S", "S", "Zr", "S", "S", "Zr", "S", "S", "Pt", "Pt", "Pt", "Pt", "Pt", "Pt", "Pt", "Pt", "Pt", "Pt", "Pt", "Pt", "Pt", "Pt", "Pt", "Pt", "Pt", "Pt", "Pt", "Pt", "Pt", "Pt", "Pt", "Pt", "Pt", "Pt", "Pt", "Pt", "Pt", "Pt", "Pt", "Pt", "Pt", "Pt", "Pt", "Pt", "Pt", "Pt", "Pt", "Pt", "Pt", "Pt", "Pt", "Pt", "Pt", "Pt", "Pt", "Pt", "Pt", "Pt", "Pt", "Pt", "Pt", "Pt", "Pt", "Pt", "Pt", "Pt", "Pt", "Pt", "Pt", "Pt", "Pt", "Pt", "Pt", "Pt", "Pt", "Pt", "Pt", "Pt", "Pt", "Pt", "Pt", "Pt", "Pt", "Pt", "Pt", "Pt", "Pt", "Pt", "Pt", "Pt", "Pt", "Pt"], "positions_A": [[-27.564, -1.023, 17.002], [-27.424, 1.036, 18.732], [-25.943, 0.301, 15.621], [-29.389, 2.267, 17.693], [-29.234, 4.438, 19.015], [-27.803, 3.27, 15.958], [-23.865, -0.972, 16.514], [-23.708, 1.073, 18.151], [-21.541, -0.13, 15.716], [-25.756, 2.224, 17.295], [-25.448, 4.435, 18.396], [-24.129, 3.224, 15.515], [-27.524, 5.386, 17.395], [-27.391, 7.688, 18.332], [-25.94, 6.207, 15.522], [-22.026, 2.218, 16.543], [-22.007, 4.29, 18.05], [-19.686, 3.033, 15.704], [-23.626, 5.552, 16.519], [-23.981, 7.456, 18.214], [-21.563, 6.859, 15.729], [-18.243, 2.186, 17.613], [-18.437, 4.418, 18.742], [-16.415, 3.27, 16.086], [-20.026, 5.28, 16.815], [-20.13, 7.266, 18.791], [-18.036, 6.694, 15.918], [-21.862, 8.606, 17.608], [-22.183, 10.837, 18.629], [-19.942, 9.64, 16.09], [-14.637, 2.211, 17.611], [-14.493, 4.434, 18.83], [-12.99, 3.042, 15.858], [-16.451, 5.417, 17.582], [-16.432, 7.464, 19.109], [-14.826, 6.616, 16.018], [-18.272, 8.577, 17.716], [-18.296, 10.723, 19.095], [-16.475, 9.626, 16.217], [0.052, -0.009, 13.801], [-0.994, 4.645, 13.89], [-2.545, 1.132, 13.918], [-3.412, 5.976, 13.816], [-5.054, 2.173, 14.043], [-6.548, -1.332, 13.893], [-5.977, 7.056, 13.797], [-7.462, 3.407, 13.947], [-9.052, -0.254, 13.776], [-10.63, -3.884, 13.978], [-9.927, 4.64, 13.951], [-11.521, 0.792, 13.785], [-13.138, -2.743, 13.774], [-13.912, 2.102, 13.893], [-12.609, -5.109, 12.543], [-13.626, -0.366, 12.568], [-0.48, 2.346, 12.527], [-1.337, 7.166, 12.592], [-3.003, 3.484, 12.544], [-4.547, -0.063, 12.515], [-3.875, 8.316, 12.517], [-5.478, 4.632, 12.534], [-7.021, 1.061, 12.475], [-8.577, -2.671, 12.506], [-7.949, 5.802, 12.49], [-9.51, 2.19, 12.486], [-11.076, -1.528, 12.489], [-11.968, 3.316, 12.528], [-10.64, -3.868, 11.121], [-11.56, 0.91, 11.121], [-13.136, -2.73, 11.121], [-14.056, 2.048, 11.121], [-15.632, -1.593, 11.121], [-2.496, 1.138, 11.121], [0.0, 0.0, 11.121], [-3.415, 5.916, 11.121], [-4.992, 2.275, 11.121], [-6.568, -1.365, 11.121], [-5.911, 7.053, 11.121], [-7.488, 3.413, 11.121], [-9.064, -0.228, 11.121], [-9.984, 4.55, 11.121], [-8.604, -2.616, 9.743], [-9.524, 2.162, 9.743], [-11.1, -1.479, 9.743], [-12.02, 3.299, 9.743], [-13.596, -0.341, 9.743], [-15.172, -3.982, 9.743], [-12.676, -5.119, 9.743], [-16.092, 0.796, 9.743], [-2.956, 3.527, 9.743], [-4.532, -0.114, 9.743], [-3.875, 8.305, 9.743], [-5.452, 4.664, 9.743], [-7.028, 1.024, 9.743], [-7.947, 5.802, 9.743], [-6.568, -1.365, 8.238], [-7.488, 3.413, 8.238], [-9.064, -0.228, 8.238], [-9.984, 4.55, 8.238], [-11.56, 0.91, 8.238], [-13.136, -2.73, 8.238], [-10.64, -3.868, 8.238], [-14.056, 2.048, 8.238], [-0.92, 4.778, 8.238], [-2.496, 1.138, 8.238], [0.0, 0.0, 8.238], [-3.415, 5.916, 8.238], [-4.992, 2.275, 8.238], [-5.911, 7.053, 8.238], [-4.532, -0.114, 7.076], [-5.452, 4.664, 7.076], [-7.028, 1.024, 7.076], [-7.947, 5.802, 7.076], [-9.524, 2.162, 7.076], [-11.1, -1.479, 7.076], [-8.604, -2.616, 7.076], [-12.02, 3.299, 7.076], [-13.596, -0.341, 7.076], [-15.172, -3.982, 7.076], [-12.676, -5.119, 7.076], [-16.092, 0.796, 7.076], [-2.956, 3.527, 7.076], [-3.875, 8.305, 7.076]]}}, {"contact_thickness": "7 planes", "contact_strains": [0.0142, -0.0152], "area_A2": 152.31, "weight": 0.5, "values": {"electron_barrier_eV": 0.705, "hole_barrier_eV": 1.281, "work_function_of_slab_underside_eV": 5.325, "vacuum_level_change_on_adding_sheet_eV": 0.086, "rigid_work_of_separation_J_per_m2": 1.838, "spacing_between_outer_planes_A": 1.993}, "largest_force_eV_per_A": 0.034, "structure_from_learned_potential": {"cell_A": [[-1.839, 9.556, 0.0], [-14.712, -6.371, 0.0], [0.0, 0.0, 27.546]], "symbols": ["Zr", "S", "S", "Zr", "S", "S", "Zr", "S", "S", "Zr", "S", "S", "Zr", "S", "S", "Zr", "S", "S", "Zr", "S", "S", "Zr", "S", "S", "Zr", "S", "S", "Zr", "S", "S", "Zr", "S", "S", "Zr", "S", "S", "Zr", "S", "S", "Pt", "Pt", "Pt", "Pt", "Pt", "Pt", "Pt", "Pt", "Pt", "Pt", "Pt", "Pt", "Pt", "Pt", "Pt", "Pt", "Pt", "Pt", "Pt", "Pt", "Pt", "Pt", "Pt", "Pt", "Pt", "Pt", "Pt", "Pt", "Pt", "Pt", "Pt", "Pt", "Pt", "Pt", "Pt", "Pt", "Pt", "Pt", "Pt", "Pt", "Pt", "Pt", "Pt", "Pt", "Pt", "Pt", "Pt", "Pt", "Pt", "Pt", "Pt", "Pt", "Pt", "Pt", "Pt", "Pt", "Pt", "Pt", "Pt", "Pt", "Pt", "Pt", "Pt", "Pt", "Pt", "Pt", "Pt", "Pt", "Pt", "Pt", "Pt", "Pt", "Pt", "Pt", "Pt", "Pt", "Pt", "Pt", "Pt", "Pt", "Pt", "Pt", "Pt", "Pt", "Pt", "Pt", "Pt", "Pt", "Pt", "Pt", "Pt", "Pt", "Pt", "Pt", "Pt", "Pt", "Pt", "Pt"], "positions_A": [[-14.143, 4.726, 19.049], [-14.353, 6.953, 20.238], [-12.357, 5.843, 17.531], [-15.935, 7.842, 18.345], [-16.045, 9.844, 20.258], [-13.974, 9.188, 17.366], [-10.539, 4.761, 18.95], [-10.432, 6.938, 20.311], [-8.842, 5.68, 17.289], [-12.373, 7.964, 19.02], [-12.36, 10.032, 20.546], [-10.707, 9.141, 17.488], [-14.178, 11.13, 19.113], [-14.176, 13.281, 20.508], [-12.378, 12.158, 17.588], [-8.764, 7.912, 18.588], [-8.577, 10.014, 20.187], [-7.157, 9.128, 17.062], [-10.572, 11.163, 19.122], [-10.459, 13.362, 20.434], [-9.007, 12.201, 17.393], [-5.06, 7.958, 17.996], [-4.944, 10.001, 19.609], [-2.756, 8.806, 17.166], [-6.956, 11.184, 18.602], [-6.664, 13.345, 19.85], [-5.264, 12.174, 16.916], [-8.746, 14.321, 18.843], [-8.551, 16.606, 19.855], [-7.109, 15.168, 16.978], [-1.235, 7.998, 19.079], [-1.544, 10.209, 20.124], [0.657, 9.004, 17.533], [-3.249, 11.128, 18.067], [-3.213, 13.203, 19.577], [-0.942, 11.995, 17.179], [-4.833, 14.447, 18.045], [-5.182, 16.369, 19.707], [-2.804, 15.747, 17.202], [-0.043, 0.014, 15.203], [-1.002, 4.738, 15.46], [-2.466, 1.157, 15.365], [-3.448, 5.879, 15.391], [-4.976, 2.249, 15.226], [-6.526, -1.377, 15.358], [-5.868, 7.112, 15.33], [-7.454, 3.315, 15.207], [-9.052, -0.261, 15.212], [-10.609, -3.868, 15.231], [-9.884, 4.574, 15.411], [-11.619, 0.801, 15.324], [-13.179, -2.726, 15.333], [-14.063, 2.108, 15.239], [-12.675, -5.113, 13.96], [-13.639, -0.368, 13.993], [-0.481, 2.448, 13.983], [-1.42, 7.126, 13.991], [-2.935, 3.566, 13.923], [-4.495, -0.154, 13.944], [-3.876, 8.316, 13.954], [-5.449, 4.663, 13.918], [-7.004, 0.99, 13.941], [-8.538, -2.625, 14.001], [-7.924, 5.787, 13.974], [-9.558, 2.139, 14.018], [-11.123, -1.513, 13.977], [-11.958, 3.3, 14.046], [-10.64, -3.868, 12.531], [-11.56, 0.91, 12.531], [-13.136, -2.73, 12.531], [-14.056, 2.048, 12.531], [-15.632, -1.593, 12.531], [-2.496, 1.138, 12.531], [0.0, 0.0, 12.531], [-3.415, 5.916, 12.531], [-4.992, 2.275, 12.531], [-6.568, -1.365, 12.531], [-5.911, 7.053, 12.531], [-7.488, 3.413, 12.531], [-9.064, -0.228, 12.531], [-9.984, 4.55, 12.531], [-8.604, -2.616, 11.111], [-9.524, 2.162, 11.111], [-11.1, -1.479, 11.111], [-12.02, 3.299, 11.111], [-13.596, -0.341, 11.111], [-15.172, -3.982, 11.111], [-12.676, -5.119, 11.111], [-16.092, 0.796, 11.111], [-2.956, 3.527, 11.111], [-4.532, -0.114, 11.111], [-3.875, 8.305, 11.111], [-5.452, 4.664, 11.111], [-7.028, 1.024, 11.111], [-7.947, 5.802, 11.111], [-6.568, -1.365, 9.708], [-7.488, 3.413, 9.708], [-9.064, -0.228, 9.708], [-9.984, 4.55, 9.708], [-11.56, 0.91, 9.708], [-13.136, -2.73, 9.708], [-10.64, -3.868, 9.708], [-14.056, 2.048, 9.708], [-0.92, 4.778, 9.708], [-2.496, 1.138, 9.708], [0.0, 0.0, 9.708], [-3.415, 5.916, 9.708], [-4.992, 2.275, 9.708], [-5.911, 7.053, 9.708], [-4.532, -0.114, 8.185], [-5.452, 4.664, 8.185], [-7.028, 1.024, 8.185], [-7.947, 5.802, 8.185], [-9.524, 2.162, 8.185], [-11.1, -1.479, 8.185], [-8.604, -2.616, 8.185], [-12.02, 3.299, 8.185], [-13.596, -0.341, 8.185], [-15.172, -3.982, 8.185], [-12.676, -5.119, 8.185], [-16.092, 0.796, 8.185], [-2.956, 3.527, 8.185], [-3.875, 8.305, 8.185], [-2.496, 1.138, 7.0], [-3.415, 5.916, 7.0], [-4.992, 2.275, 7.0], [-5.911, 7.053, 7.0], [-7.488, 3.413, 7.0], [-9.064, -0.228, 7.0], [-6.568, -1.365, 7.0], [-9.984, 4.55, 7.0], [-11.56, 0.91, 7.0], [-13.136, -2.73, 7.0], [-10.64, -3.868, 7.0], [-14.056, 2.048, 7.0], [-15.632, -1.593, 7.0], [-14.712, -6.371, 7.0]]}, "structure_after_dft": {"cell_A": [[-1.839, 9.556, 0.0], [-14.712, -6.371, 0.0], [0.0, 0.0, 27.546]], "symbols": ["Zr", "S", "S", "Zr", "S", "S", "Zr", "S", "S", "Zr", "S", "S", "Zr", "S", "S", "Zr", "S", "S", "Zr", "S", "S", "Zr", "S", "S", "Zr", "S", "S", "Zr", "S", "S", "Zr", "S", "S", "Zr", "S", "S", "Zr", "S", "S", "Pt", "Pt", "Pt", "Pt", "Pt", "Pt", "Pt", "Pt", "Pt", "Pt", "Pt", "Pt", "Pt", "Pt", "Pt", "Pt", "Pt", "Pt", "Pt", "Pt", "Pt", "Pt", "Pt", "Pt", "Pt", "Pt", "Pt", "Pt", "Pt", "Pt", "Pt", "Pt", "Pt", "Pt", "Pt", "Pt", "Pt", "Pt", "Pt", "Pt", "Pt", "Pt", "Pt", "Pt", "Pt", "Pt", "Pt", "Pt", "Pt", "Pt", "Pt", "Pt", "Pt", "Pt", "Pt", "Pt", "Pt", "Pt", "Pt", "Pt", "Pt", "Pt", "Pt", "Pt", "Pt", "Pt", "Pt", "Pt", "Pt", "Pt", "Pt", "Pt", "Pt", "Pt", "Pt", "Pt", "Pt", "Pt", "Pt", "Pt", "Pt", "Pt", "Pt", "Pt", "Pt", "Pt", "Pt", "Pt", "Pt", "Pt", "Pt", "Pt", "Pt", "Pt", "Pt", "Pt", "Pt", "Pt"], "positions_A": [[-14.16, 4.691, 19.027], [-14.363, 6.92, 20.18], [-12.338, 5.773, 17.509], [-15.953, 7.791, 18.267], [-16.07, 9.784, 20.22], [-13.971, 9.187, 17.348], [-10.55, 4.707, 19.027], [-10.428, 6.931, 20.263], [-8.913, 5.553, 17.28], [-12.378, 7.909, 19.002], [-12.359, 9.972, 20.528], [-10.752, 9.107, 17.442], [-14.196, 11.07, 19.133], [-14.224, 13.226, 20.512], [-12.4, 12.124, 17.632], [-8.779, 7.84, 18.444], [-8.633, 9.911, 20.163], [-7.164, 9.162, 17.05], [-10.592, 11.118, 19.1], [-10.445, 13.301, 20.426], [-9.006, 12.14, 17.372], [-5.077, 7.906, 17.953], [-4.917, 9.955, 19.573], [-2.769, 8.752, 17.122], [-6.966, 11.095, 18.716], [-6.665, 13.308, 19.812], [-5.341, 12.092, 16.93], [-8.742, 14.251, 18.801], [-8.6, 16.551, 19.76], [-7.135, 15.098, 16.934], [-1.242, 7.934, 19.017], [-1.56, 10.163, 20.041], [0.682, 8.958, 17.513], [-3.231, 11.098, 17.96], [-3.227, 13.162, 19.482], [-0.9, 11.93, 17.126], [-4.838, 14.418, 17.947], [-5.192, 16.327, 19.638], [-2.788, 15.719, 17.154], [-0.064, 0.015, 15.193], [-0.983, 4.692, 15.439], [-2.486, 1.178, 15.285], [-3.412, 5.907, 15.342], [-4.986, 2.253, 15.16], [-6.553, -1.369, 15.377], [-5.864, 7.158, 15.362], [-7.451, 3.315, 15.176], [-9.072, -0.244, 15.175], [-10.589, -3.874, 15.194], [-9.851, 4.607, 15.272], [-11.633, 0.784, 15.289], [-13.187, -2.745, 15.303], [-14.057, 2.101, 15.208], [-12.675, -5.115, 13.936], [-13.645, -0.38, 13.963], [-0.475, 2.444, 13.93], [-1.413, 7.135, 13.953], [-2.947, 3.571, 13.887], [-4.507, -0.171, 13.915], [-3.878, 8.309, 13.906], [-5.442, 4.692, 13.906], [-7.01, 0.978, 13.912], [-8.537, -2.599, 13.963], [-7.893, 5.825, 13.944], [-9.557, 2.137, 13.995], [-11.125, -1.522, 13.947], [-11.973, 3.292, 14.017], [-10.64, -3.868, 12.52], [-11.56, 0.91, 12.52], [-13.136, -2.73, 12.52], [-14.056, 2.048, 12.52], [-15.632, -1.593, 12.52], [-2.496, 1.138, 12.52], [0.0, 0.0, 12.52], [-3.415, 5.916, 12.52], [-4.992, 2.275, 12.52], [-6.568, -1.365, 12.52], [-5.911, 7.053, 12.52], [-7.488, 3.413, 12.52], [-9.064, -0.228, 12.52], [-9.984, 4.55, 12.52], [-8.604, -2.616, 11.11], [-9.524, 2.162, 11.11], [-11.1, -1.479, 11.11], [-12.02, 3.299, 11.11], [-13.596, -0.341, 11.11], [-15.172, -3.982, 11.11], [-12.676, -5.119, 11.11], [-16.092, 0.796, 11.11], [-2.956, 3.527, 11.11], [-4.532, -0.114, 11.11], [-3.875, 8.305, 11.11], [-5.452, 4.664, 11.11], [-7.028, 1.024, 11.11], [-7.947, 5.802, 11.11], [-6.568, -1.365, 9.749], [-7.488, 3.413, 9.749], [-9.064, -0.228, 9.749], [-9.984, 4.55, 9.749], [-11.56, 0.91, 9.749], [-13.136, -2.73, 9.749], [-10.64, -3.868, 9.749], [-14.056, 2.048, 9.749], [-0.92, 4.778, 9.749], [-2.496, 1.138, 9.749], [0.0, 0.0, 9.749], [-3.415, 5.916, 9.749], [-4.992, 2.275, 9.749], [-5.911, 7.053, 9.749], [-4.532, -0.114, 8.237], [-5.452, 4.664, 8.237], [-7.028, 1.024, 8.237], [-7.947, 5.802, 8.237], [-9.524, 2.162, 8.237], [-11.1, -1.479, 8.237], [-8.604, -2.616, 8.237], [-12.02, 3.299, 8.237], [-13.596, -0.341, 8.237], [-15.172, -3.982, 8.237], [-12.676, -5.119, 8.237], [-16.092, 0.796, 8.237], [-2.956, 3.527, 8.237], [-3.875, 8.305, 8.237], [-2.496, 1.138, 7.064], [-3.415, 5.916, 7.064], [-4.992, 2.275, 7.064], [-5.911, 7.053, 7.064], [-7.488, 3.413, 7.064], [-9.064, -0.228, 7.064], [-6.568, -1.365, 7.064], [-9.984, 4.55, 7.064], [-11.56, 0.91, 7.064], [-13.136, -2.73, 7.064], [-10.64, -3.868, 7.064], [-14.056, 2.048, 7.064], [-15.632, -1.593, 7.064], [-14.712, -6.371, 7.064]]}}], "notes_on_the_results": {"notes": ["in the first cell, the atoms of the sheet's lowest plane lie from 1.64 to 2.34 Å over the contact's top plane, and the barriers are means over places that differ by up to 0.27 eV", "in the second cell, the atoms of the sheet's lowest plane lie from 1.66 to 2.36 Å over the contact's top plane, and the barriers are means over places that differ by up to 0.21 eV", "a bond in the sheet has changed by over 10%, so the barriers only say where the free sheet's edges would lie"]}, "run_times": ["starting structure from the learned potential PET-MAD, 2 runs (123 to 137 atoms): 130 to 151 s each on 16 vCPUs (AMD EPYC).", "r²SCAN+rVV10 relaxation in our DFT code, 2 runs (123 to 137 atoms): 735 to 848 s each on 60 vCPUs (AMD EPYC).", "r²SCAN+rVV10 single point in our DFT code, 2 runs (123 to 137 atoms): 370 to 434 s each on 60 vCPUs (AMD EPYC, Intel Xeon).", "r²SCAN+rVV10 single points on the whole and its two parts in our DFT code, 2 runs (123 to 137 atoms): 284 to 415 s each on 60 vCPUs (AMD EPYC).", "single point in r²SCAN+rVV10, in our DFT code, 2 runs (84 to 98 atoms): 153 to 649 s each on 16 vCPUs (AMD EPYC, Intel Xeon)."]}